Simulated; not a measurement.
{"material": "amorphous AlN on InGaAs₂", "family": "amorphous insulators on silicon, germanium and other cubic channels", "design": {"channel": "InGaAs2", "host": "Al", "guest": null, "share": 0.4, "nitrogen": 1}, "what": "one periodic stack of amorphous AlN and InGaAs₂(001), with two interfaces", "formula": "Al101Ga24In24As40N109", "method": "A stack is periodic, with two abrupt interfaces on InGaAs₂(001), and has no native oxide, interlayer, hydrogen or fixed charge. Both of the channel's faces end in Ga and In. The insulator has just enough extra anions to take the electrons of the faces' cut bonds. The channel is an unstrained, ordered cell of eight atoms, and not a random alloy. The insulator was melted and quenched between the faces by the learned potential PET-MAD, with every mass set to 25 u, under restraints that keep the channel whole, its back bonds free of anions, the anions apart and the film unpolarised. Then r²SCAN relaxed it for up to about eight steps at one k-point, with the channel's inner planes held, and lined up the two sides by the potentials at their atoms. The insulator's edges are medians over 6 cells of the glass alone, which PET-MAD quenched and r²SCAN relaxed. They are from PBE0 with 1/ε∞ of exact exchange, in one snapshot of PET-MAD's zero-point and 300 K vibrations. The channel's edges are HSE06's at r²SCAN's lattice, with the valence edge raised as spin–orbit coupling raises r²SCAN's. The code is our DFT code, but for the channel's lattice and spin–orbit shift and the glass's ε∞, which are VASP's.", "check_against_measurements": {"summary": "This method failed its check, against internal photoemission from one group on 12 channels and photoemission from seven groups on silicon. Between channels, a change in the insulator's conduction edge over the channel's valence edge was 0.68 eV off (root mean square), where 0.5 was allowed and predicting no change gives 0.70. A change of insulator was 0.69 eV off for electrons, against 0.64, and 0.87 for holes, against 0.92. Without silica, both were about twice as far off as predicting no change. Against internal photoemission, the conduction edges of insulators other than silica lay 0.5 eV too low on silicon, on average, and 0.5 eV too high on germanium. Barriers for holes were 0.7 eV too high on average, and Al₂O₃'s and HfO₂'s on silicon 0.9 to 2.3 eV too high. Nine of the alloy channels weren't compared, SiGe among them. The channel's gap, which the barrier for electrons subtracts, is unchecked, as are the density, the permittivity and the bonds.", "properties": {}}, "caveats": ["The potential feels no long-range field, and it sets where the ions near the interface end up, and so the interface's dipole. Melting eight pairs again in r²SCAN moved their mean barriers by up to 0.7 eV, and the standard errors leave that out.", "A stack has a gap if r²SCAN gives it over 0.3 eV at its one k-point. The others are averaged in, and the mean is unsound if they are the majority.", "By our own rule, a cell is partly crystallised if its cations' strongest Bragg peak is over half a perfect crystal's. Glassy ones have 0.15 to 0.4 of it, and some lie between.", "The hybrid's gaps of these glasses can miss those of real films by about 2 eV either way. Silica's is 9.9 eV against a measured 8.9 (Afanas'ev and Stesmans, 2000)."], "this_stack": {"electron_barrier_ev": 2.017, "hole_barrier_ev": 1.101, "r2scan_gap_at_one_k_point_ev": 0.465}, "mean_of_all_stacks": {"electron_barrier_ev": 1.973, "hole_barrier_ev": 1.145, "percent_with_a_gap": 90.0}, "partly_crystallised": false, "strongest_bragg_peak_of_the_cations": 0.158, "mean_atom_of_the_channel_faces": {"bonds_to_insulator_anions": 1.75, "bonds_to_insulator_cations": 0.375, "bonds_along_the_face": 0.0, "share_with_under_four_bonds": 0.25}, "largest_force_left_ev_angstrom": 0.067, "quench_ps": 13.8, "structure_from_learned_potential": {"lattice_angstrom": [[11.782, 0.0, 0.0], [0.0, 11.782, 0.0], [0.0, 0.0, 34.917]], "sites_fractional": [["Ga", 0.9812, 0.0154, 0.4069], ["In", 0.3097, 0.2575, 0.4423], ["Ga", 0.9781, 0.4874, 0.411], ["In", 0.2044, 0.7512, 0.4204], ["Ga", 0.5326, 0.9712, 0.4273], ["In", 0.7376, 0.2221, 0.431], ["Ga", 0.5073, 0.5158, 0.4338], ["In", 0.7306, 0.7198, 0.4227], ["As", 0.1226, 0.3587, 0.386], ["As", 0.4001, 0.1222, 0.388], ["As", 0.1104, 0.8898, 0.3735], ["As", 0.3699, 0.6273, 0.3865], ["As", 0.6157, 0.376, 0.3888], ["As", 0.8676, 0.1461, 0.3735], ["As", 0.6217, 0.8605, 0.3773], ["As", 0.8822, 0.6336, 0.3756], ["Ga", 0.0075, 0.2588, 0.3363], ["In", 0.2648, 0.0163, 0.3381], ["Ga", 0.9989, 0.7517, 0.3338], ["In", 0.2442, 0.4953, 0.3404], ["Ga", 0.5022, 0.2512, 0.3418], ["In", 0.7455, 0.9963, 0.3358], ["Ga", 0.4908, 0.7453, 0.3389], ["In", 0.7444, 0.4932, 0.3387], ["As", 0.1151, 0.125, 0.2952], ["As", 0.385, 0.375, 0.2952], ["As", 0.1151, 0.625, 0.2952], ["As", 0.385, 0.875, 0.2952], ["As", 0.6151, 0.125, 0.2952], ["As", 0.885, 0.375, 0.2952], ["As", 0.6151, 0.625, 0.2952], ["As", 0.885, 0.875, 0.2952], ["Ga", 0.0, 0.0, 0.2531], ["In", 0.25, 0.25, 0.2531], ["Ga", 0.0, 0.5, 0.2531], ["In", 0.25, 0.75, 0.2531], ["Ga", 0.5, 0.0, 0.2531], ["In", 0.75, 0.25, 0.2531], ["Ga", 0.5, 0.5, 0.2531], ["In", 0.75, 0.75, 0.2531], ["As", 0.1151, 0.375, 0.2109], ["As", 0.385, 0.125, 0.2109], ["As", 0.1151, 0.875, 0.2109], ["As", 0.385, 0.625, 0.2109], ["As", 0.6151, 0.375, 0.2109], ["As", 0.885, 0.125, 0.2109], ["As", 0.6151, 0.875, 0.2109], ["As", 0.885, 0.625, 0.2109], ["Ga", 0.0, 0.25, 0.1687], ["In", 0.25, 0.0, 0.1687], ["Ga", 0.0, 0.75, 0.1687], ["In", 0.25, 0.5, 0.1687], ["Ga", 0.5, 0.25, 0.1687], ["In", 0.75, 0.0, 0.1687], ["Ga", 0.5, 0.75, 0.1687], ["In", 0.75, 0.5, 0.1687], ["As", 0.1151, 0.125, 0.1265], ["As", 0.385, 0.375, 0.1265], ["As", 0.1151, 0.625, 0.1265], ["As", 0.385, 0.875, 0.1265], ["As", 0.6151, 0.125, 0.1265], ["As", 0.885, 0.375, 0.1265], ["As", 0.6151, 0.625, 0.1265], ["As", 0.885, 0.875, 0.1265], ["Ga", 0.0102, 0.9953, 0.0861], ["In", 0.2533, 0.2498, 0.0826], ["Ga", 0.9967, 0.5032, 0.085], ["In", 0.2606, 0.7404, 0.0836], ["Ga", 0.5034, 0.9981, 0.0843], ["In", 0.7478, 0.2569, 0.0853], ["Ga", 0.4918, 0.5041, 0.0813], ["In", 0.7541, 0.7479, 0.0845], ["As", 0.1189, 0.391, 0.0427], ["As", 0.3903, 0.1144, 0.0366], ["As", 0.1436, 0.8855, 0.044], ["As", 0.3839, 0.6273, 0.0328], ["As", 0.6219, 0.3843, 0.038], ["As", 0.8921, 0.1268, 0.0486], ["As", 0.6324, 0.8859, 0.0432], ["As", 0.8984, 0.6384, 0.04], ["Ga", 0.0291, 0.2295, 0.0121], ["In", 0.3075, 0.943, 0.9904], ["Ga", 0.0157, 0.7936, 0.9996], ["In", 0.1919, 0.5451, 0.9912], ["Ga", 0.557, 0.2056, 0.0086], ["In", 0.7836, 0.0022, 0.0002], ["Ga", 0.5339, 0.7585, 0.9984], ["In", 0.7285, 0.5557, 0.0013], ["Al", 0.403, 0.6975, 0.6285], ["Al", 0.3602, 0.7931, 0.7064], ["Al", 0.8962, 0.0189, 0.5525], ["N", 0.8598, 0.5567, 0.7599], ["N", 0.0452, 0.0471, 0.7392], ["Al", 0.1927, 0.1489, 0.6099], ["N", 0.32, 0.1854, 0.5732], ["Al", 0.1206, 0.6287, 0.8466], ["Al", 0.9825, 0.8688, 0.4799], ["N", 0.1274, 0.4249, 0.665], ["Al", 0.0065, 0.5213, 0.6473], ["N", 0.4754, 0.7697, 0.7442], ["N", 0.3886, 0.913, 0.8133], ["N", 0.9737, 0.7807, 0.7527], ["N", 0.945, 0.9336, 0.6712], ["Al", 0.8199, 0.3083, 0.6749], ["N", 0.9958, 0.9069, 0.5317], ["Al", 0.6692, 0.0011, 0.7371], ["N", 0.6448, 0.122, 0.974], ["Al", 0.5136, 0.739, 0.4832], ["N", 0.9577, 0.6211, 0.835], ["N", 0.5138, 0.0063, 0.5376], ["Al", 0.2746, 0.489, 0.9056], ["Al", 0.445, 0.7382, 0.9167], ["Al", 0.9332, 0.7446, 0.8667], ["N", 0.9125, 0.7794, 0.6013], ["N", 0.6339, 0.3537, 0.9124], ["Al", 0.1704, 0.7765, 0.9234], ["N", 0.0021, 0.1284, 0.5369], ["Al", 0.7938, 0.7585, 0.7503], ["N", 0.0065, 0.6476, 0.6796], ["N", 0.2419, 0.7044, 0.7206], ["Al", 0.0092, 0.1589, 0.4852], ["N", 0.0981, 0.5154, 0.7502], ["Al", 0.336, 0.4469, 0.8241], ["N", 0.9089, 0.6693, 0.5267], ["Al", 0.7368, 0.158, 0.6041], ["Al", 0.8744, 0.9021, 0.9278], ["Al", 0.8181, 0.6106, 0.8085], ["Al", 0.7848, 0.9807, 0.4728], ["Al", 0.493, 0.3117, 0.4999], ["Al", 0.0262, 0.2029, 0.7239], ["N", 0.238, 0.0934, 0.7787], ["N", 0.1407, 0.5386, 0.4912], ["Al", 0.9439, 0.9269, 0.7279], ["N", 0.0746, 0.709, 0.89], ["Al", 0.5049, 0.4769, 0.5935], ["Al", 0.2068, 0.6772, 0.5038], ["Al", 0.5393, 0.171, 0.77], ["N", 0.7139, 0.9203, 0.9302], ["Al", 0.1122, 0.0054, 0.5448], ["N", 0.8699, 0.2474, 0.4782], ["Al", 0.989, 0.6322, 0.7325], ["N", 0.0907, 0.6872, 0.9653], ["Al", 0.4889, 0.3922, 0.8948], ["N", 0.6229, 0.3928, 0.6126], ["N", 0.5834, 0.5108, 0.7649], ["Al", 0.7181, 0.5346, 0.7303], ["Al", 0.1692, 0.6846, 0.6765], ["N", 0.1888, 0.9366, 0.9408], ["Al", 0.2748, 0.2412, 0.7756], ["Al", 0.5455, 0.9037, 0.6404], ["Al", 0.7788, 0.1974, 0.5196], ["N", 0.7952, 0.924, 0.7545], ["N", 0.8885, 0.4985, 0.9114], ["Al", 0.4497, 0.1541, 0.8758], ["Al", 0.4095, 0.7021, 0.5556], ["N", 0.4773, 0.3985, 0.5456], ["Al", 0.6423, 0.6981, 0.5811], ["N", 0.8901, 0.4099, 0.6409], ["N", 0.9711, 0.0171, 0.9023], ["N", 0.4561, 0.8802, 0.4655], ["N", 0.4746, 0.6972, 0.826], ["N", 0.8598, 0.747, 0.9147], ["N", 0.3921, 0.3911, 0.6204], ["Al", 0.6339, 0.4396, 0.8122], ["N", 0.5422, 0.0113, 0.7676], ["N", 0.3324, 0.7865, 0.5887], ["N", 0.6497, 0.6816, 0.9711], ["N", 0.6309, 0.7651, 0.5283], ["N", 0.9124, 0.5103, 0.4583], ["N", 0.5378, 0.154, 0.8298], ["N", 0.9571, 0.0183, 0.4597], ["Al", 0.1215, 0.3003, 0.9356], ["Al", 0.0312, 0.3105, 0.6452], ["N", 0.8425, 0.0348, 0.6034], ["Al", 0.7575, 0.2852, 0.7479], ["N", 0.6157, 0.9622, 0.686], ["Al", 0.5136, 0.285, 0.632], ["N", 0.9278, 0.2865, 0.7557], ["Al", 0.5748, 0.9854, 0.9481], ["N", 0.0961, 0.2591, 0.8856], ["Al", 0.8902, 0.6277, 0.581], ["Al", 0.9699, 0.4397, 0.7708], ["Al", 0.5841, 0.7749, 0.7043], ["Al", 0.0594, 0.8124, 0.7987], ["Al", 0.2236, 0.6189, 0.764], ["Al", 0.7631, 0.4547, 0.6137], ["Al", 0.0815, 0.0705, 0.7901], ["Al", 0.0035, 0.6146, 0.4841], ["N", 0.7309, 0.7368, 0.8025], ["N", 0.1876, 0.436, 0.9442], ["N", 0.1892, 0.2584, 0.729], ["N", 0.1706, 0.2327, 0.4866], ["N", 0.2497, 0.3069, 0.8225], ["N", 0.3516, 0.5335, 0.7793], ["Al", 0.0547, 0.0263, 0.9488], ["N", 0.4166, 0.4138, 0.4672], ["Al", 0.5312, 0.995, 0.8187], ["Al", 0.4257, 0.9165, 0.7592], ["N", 0.8219, 0.8256, 0.4685], ["Al", 0.7019, 0.7513, 0.9263], ["Al", 0.2084, 0.0563, 0.7239], ["N", 0.9443, 0.9261, 0.975], ["Al", 0.3366, 0.342, 0.5741], ["Al", 0.1184, 0.3695, 0.8442], ["N", 0.9657, 0.1263, 0.827], ["N", 0.0943, 0.7542, 0.4699], ["N", 0.3773, 0.6577, 0.5071], ["Al", 0.8844, 0.0824, 0.6555], ["Al", 0.7744, 0.7296, 0.5072], ["N", 0.1562, 0.9996, 0.5954], ["N", 0.4636, 0.8623, 0.9596], ["N", 0.9758, 0.3871, 0.8246], ["N", 0.2077, 0.4997, 0.8577], ["Al", 0.6148, 0.7691, 0.8388], ["Al", 0.2817, 0.1553, 0.5205], ["Al", 0.9133, 0.3924, 0.491], ["Al", 0.1934, 0.708, 0.6023], ["N", 0.4736, 0.7778, 0.6652], ["N", 0.6659, 0.1632, 0.7352], ["N", 0.4245, 0.2757, 0.7569], ["N", 0.421, 0.9926, 0.6192], ["N", 0.6548, 0.0595, 0.4534], ["Al", 0.9001, 0.2582, 0.8064], ["Al", 0.2508, 0.2252, 0.8703], ["N", 0.7435, 0.1759, 0.6563], ["Al", 0.7394, 0.4616, 0.8975], ["Al", 0.6788, 0.2117, 0.8417], ["N", 0.7325, 0.2984, 0.8032], ["Al", 0.9086, 0.4894, 0.8578], ["Al", 0.1217, 0.959, 0.6454], ["Al", 0.8055, 0.8866, 0.6143], ["Al", 0.9746, 0.6322, 0.9266], ["N", 0.7403, 0.3912, 0.7103], ["Al", 0.1047, 0.5245, 0.5549], ["Al", 0.4828, 0.6397, 0.7765], ["N", 0.2709, 0.6153, 0.6391], ["Al", 0.686, 0.0087, 0.8848], ["N", 0.192, 0.7148, 0.8089], ["Al", 0.3975, 0.9734, 0.5024], ["N", 0.59, 0.7167, 0.8901], ["N", 0.4111, 0.5673, 0.9092], ["Al", 0.4615, 0.0959, 0.5804], ["N", 0.2117, 0.081, 0.6649], ["Al", 0.286, 0.9531, 0.8997], ["Al", 0.0078, 0.773, 0.5549], ["Al", 0.9819, 0.7813, 0.6503], ["N", 0.4996, 0.6312, 0.5909], ["N", 0.4166, 0.1657, 0.4904], ["Al", 0.6173, 0.1311, 0.6845], ["N", 0.3051, 0.0758, 0.8689], ["N", 0.6336, 0.2505, 0.5103], ["N", 0.5794, 0.1838, 0.5939], ["N", 0.4638, 0.1884, 0.6735], ["N", 0.0766, 0.1785, 0.9654], ["Al", 0.2871, 0.4639, 0.6527], ["N", 0.3761, 0.2863, 0.896], ["N", 0.7091, 0.689, 0.7135], ["N", 0.7474, 0.5879, 0.5894], ["N", 0.7468, 0.5061, 0.8452], ["N", 0.2623, 0.9942, 0.5269], ["Al", 0.1781, 0.4141, 0.7156], ["Al", 0.7849, 0.887, 0.8082], ["Al", 0.3693, 0.4921, 0.513], ["N", 0.7684, 0.1566, 0.8833], ["Al", 0.4383, 0.4388, 0.7471], ["N", 0.0273, 0.568, 0.5981], ["N", 0.5532, 0.0796, 0.9061], ["Al", 0.5007, 0.5958, 0.8652], ["Al", 0.5739, 0.1073, 0.4989], ["Al", 0.3687, 0.0469, 0.6676], ["N", 0.3148, 0.8005, 0.8908], ["N", 0.2476, 0.4367, 0.5453], ["N", 0.7594, 0.0257, 0.5246], ["Al", 0.2699, 0.0077, 0.8202], ["N", 0.5975, 0.6372, 0.4545], ["N", 0.4981, 0.4481, 0.8443], ["N", 0.338, 0.9563, 0.7146], ["N", 0.1374, 0.8042, 0.6425], ["Al", 0.639, 0.9179, 0.5487], ["N", 0.1457, 0.6954, 0.5519], ["Al", 0.9992, 0.9801, 0.8508], ["Al", 0.6296, 0.3071, 0.5635], ["N", 0.124, 0.9465, 0.8219], ["N", 0.9577, 0.2091, 0.6773], ["Al", 0.365, 0.2722, 0.706], ["Al", 0.9771, 0.2663, 0.5645], ["Al", 0.3, 0.9363, 0.5857], ["Al", 0.1492, 0.3838, 0.5059], ["N", 0.0825, 0.2518, 0.602], ["N", 0.3409, 0.4277, 0.7025], ["N", 0.6592, 0.9267, 0.8406], ["N", 0.9186, 0.8621, 0.8338], ["Al", 0.9476, 0.1635, 0.8801], ["N", 0.0084, 0.3913, 0.5322], ["N", 0.8016, 0.2614, 0.5679], ["Al", 0.6582, 0.2004, 0.9238], ["Al", 0.3345, 0.7752, 0.8331], ["N", 0.6548, 0.8554, 0.6011]]}, "structure_after_r2scan": {"lattice_angstrom": [[11.782, 0.0, 0.0], [0.0, 11.782, 0.0], [0.0, 0.0, 34.917]], "sites_fractional": [["Ga", 0.9695, 0.0074, 0.4067], ["In", 0.2927, 0.2552, 0.4386], ["Ga", 0.019, 0.4828, 0.4256], ["In", 0.1903, 0.7451, 0.4209], ["Ga", 0.517, 0.957, 0.4259], ["In", 0.7217, 0.2088, 0.4308], ["Ga", 0.5, 0.5071, 0.4326], ["In", 0.7293, 0.7046, 0.4214], ["As", 0.1276, 0.3513, 0.3851], ["As", 0.3967, 0.1178, 0.3869], ["As", 0.1047, 0.8877, 0.3736], ["As", 0.364, 0.6273, 0.3864], ["As", 0.612, 0.3706, 0.388], ["As", 0.8628, 0.1451, 0.3738], ["As", 0.6185, 0.8506, 0.3771], ["As", 0.8996, 0.6213, 0.3808], ["Ga", 0.0052, 0.256, 0.3368], ["In", 0.2617, 0.0133, 0.3386], ["Ga", 0.9925, 0.7462, 0.3353], ["In", 0.2437, 0.4941, 0.3406], ["Ga", 0.4999, 0.248, 0.3415], ["In", 0.7418, 0.9919, 0.3367], ["Ga", 0.4863, 0.7409, 0.3385], ["In", 0.7512, 0.4946, 0.3417], ["As", 0.1151, 0.125, 0.2952], ["As", 0.385, 0.375, 0.2952], ["As", 0.1151, 0.625, 0.2952], ["As", 0.385, 0.875, 0.2952], ["As", 0.6151, 0.125, 0.2952], ["As", 0.885, 0.375, 0.2952], ["As", 0.6151, 0.625, 0.2952], ["As", 0.885, 0.875, 0.2952], ["Ga", 0.0, 0.0, 0.2531], ["In", 0.25, 0.25, 0.2531], ["Ga", 0.0, 0.5, 0.2531], ["In", 0.25, 0.75, 0.2531], ["Ga", 0.5, 0.0, 0.2531], ["In", 0.75, 0.25, 0.2531], ["Ga", 0.5, 0.5, 0.2531], ["In", 0.75, 0.75, 0.2531], ["As", 0.1151, 0.375, 0.2109], ["As", 0.385, 0.125, 0.2109], ["As", 0.1151, 0.875, 0.2109], ["As", 0.385, 0.625, 0.2109], ["As", 0.6151, 0.375, 0.2109], ["As", 0.885, 0.125, 0.2109], ["As", 0.6151, 0.875, 0.2109], ["As", 0.885, 0.625, 0.2109], ["Ga", 0.0, 0.25, 0.1687], ["In", 0.25, 0.0, 0.1687], ["Ga", 0.0, 0.75, 0.1687], ["In", 0.25, 0.5, 0.1687], ["Ga", 0.5, 0.25, 0.1687], ["In", 0.75, 0.0, 0.1687], ["Ga", 0.5, 0.75, 0.1687], ["In", 0.75, 0.5, 0.1687], ["As", 0.1151, 0.125, 0.1265], ["As", 0.385, 0.375, 0.1265], ["As", 0.1151, 0.625, 0.1265], ["As", 0.385, 0.875, 0.1265], ["As", 0.6151, 0.125, 0.1265], ["As", 0.885, 0.375, 0.1265], ["As", 0.6151, 0.625, 0.1265], ["As", 0.885, 0.875, 0.1265], ["Ga", 0.0094, 0.995, 0.0858], ["In", 0.2546, 0.2475, 0.082], ["Ga", 0.9971, 0.5018, 0.0847], ["In", 0.2598, 0.7406, 0.083], ["Ga", 0.5031, 0.9969, 0.0837], ["In", 0.7469, 0.2573, 0.0851], ["Ga", 0.4916, 0.502, 0.0806], ["In", 0.7537, 0.7473, 0.0842], ["As", 0.1154, 0.3849, 0.0421], ["As", 0.386, 0.1081, 0.0357], ["As", 0.1373, 0.8818, 0.0426], ["As", 0.3786, 0.6214, 0.032], ["As", 0.6189, 0.3791, 0.0369], ["As", 0.8861, 0.1216, 0.0482], ["As", 0.627, 0.8801, 0.0422], ["As", 0.8956, 0.6346, 0.0391], ["Ga", 0.0242, 0.2224, 0.0115], ["In", 0.2994, 0.9349, 0.9887], ["Ga", 0.0078, 0.7862, 0.9985], ["In", 0.1833, 0.5371, 0.9897], ["Ga", 0.5541, 0.1984, 0.0079], ["In", 0.7773, 0.9963, 0.9994], ["Ga", 0.526, 0.7512, 0.9975], ["In", 0.7242, 0.551, 0.0003], ["Al", 0.3808, 0.6766, 0.6265], ["Al", 0.3454, 0.7793, 0.7056], ["Al", 0.8791, 0.002, 0.5518], ["N", 0.8464, 0.5454, 0.7584], ["N", 0.031, 0.0358, 0.7387], ["Al", 0.1736, 0.1359, 0.605], ["N", 0.2949, 0.1684, 0.5679], ["Al", 0.1075, 0.6185, 0.8452], ["Al", 0.9638, 0.855, 0.4793], ["N", 0.1069, 0.4094, 0.6648], ["Al", 0.987, 0.5079, 0.6487], ["N", 0.4609, 0.7567, 0.7429], ["N", 0.3758, 0.9008, 0.8121], ["N", 0.96, 0.77, 0.7519], ["N", 0.9383, 0.9238, 0.6703], ["Al", 0.8021, 0.2933, 0.6734], ["N", 0.978, 0.8894, 0.5313], ["Al", 0.6541, 0.9874, 0.7358], ["N", 0.6387, 0.113, 0.9728], ["Al", 0.4972, 0.7246, 0.481], ["N", 0.9448, 0.6109, 0.8337], ["N", 0.4835, 0.9893, 0.5339], ["Al", 0.2606, 0.4837, 0.9042], ["Al", 0.4322, 0.7284, 0.9156], ["Al", 0.9211, 0.734, 0.8658], ["N", 0.8944, 0.7663, 0.6011], ["N", 0.6221, 0.3433, 0.9108], ["Al", 0.1586, 0.7665, 0.9223], ["N", 0.9834, 0.1125, 0.5357], ["Al", 0.7789, 0.7457, 0.7489], ["N", 0.9944, 0.6402, 0.6784], ["N", 0.2268, 0.6907, 0.7186], ["Al", 0.9896, 0.1439, 0.4841], ["N", 0.0836, 0.5044, 0.7489], ["Al", 0.3228, 0.4362, 0.8229], ["N", 0.8786, 0.6531, 0.5278], ["Al", 0.7137, 0.1378, 0.603], ["Al", 0.8635, 0.8922, 0.9267], ["Al", 0.8056, 0.5988, 0.8072], ["Al", 0.7635, 0.9647, 0.4725], ["Al", 0.4749, 0.3018, 0.4973], ["Al", 0.0105, 0.1907, 0.7228], ["N", 0.2246, 0.0816, 0.7777], ["N", 0.1171, 0.5163, 0.4737], ["Al", 0.9313, 0.915, 0.7274], ["N", 0.0631, 0.6991, 0.8886], ["Al", 0.4798, 0.458, 0.5909], ["Al", 0.1836, 0.6498, 0.4984], ["Al", 0.5249, 0.1583, 0.7689], ["N", 0.7031, 0.9103, 0.9284], ["Al", 0.0978, 0.9875, 0.5423], ["N", 0.847, 0.2312, 0.4784], ["Al", 0.9769, 0.623, 0.7316], ["N", 0.082, 0.6788, 0.964], ["Al", 0.4765, 0.3792, 0.8936], ["N", 0.5983, 0.3736, 0.61], ["N", 0.5689, 0.4983, 0.7637], ["Al", 0.7035, 0.5211, 0.7292], ["Al", 0.1562, 0.6722, 0.6744], ["N", 0.1781, 0.9273, 0.9397], ["Al", 0.2604, 0.2293, 0.7747], ["Al", 0.5249, 0.8876, 0.6397], ["Al", 0.7544, 0.1751, 0.5188], ["N", 0.7815, 0.9113, 0.753], ["N", 0.8767, 0.4892, 0.9101], ["Al", 0.4383, 0.1418, 0.8746], ["Al", 0.3883, 0.6865, 0.5527], ["N", 0.4513, 0.3857, 0.5427], ["Al", 0.6175, 0.6836, 0.5806], ["N", 0.8699, 0.3973, 0.6391], ["N", 0.9595, 0.0071, 0.9012], ["N", 0.4352, 0.8623, 0.4623], ["N", 0.4619, 0.6854, 0.8249], ["N", 0.8491, 0.7369, 0.9138], ["N", 0.3651, 0.3708, 0.6168], ["Al", 0.6201, 0.4293, 0.8112], ["N", 0.5274, 0.9989, 0.7662], ["N", 0.3034, 0.7611, 0.5859], ["N", 0.6425, 0.6755, 0.9705], ["N", 0.6041, 0.75, 0.5272], ["N", 0.8876, 0.4964, 0.4586], ["N", 0.5253, 0.1422, 0.8281], ["N", 0.9337, 0.0027, 0.4586], ["Al", 0.1109, 0.2913, 0.9343], ["Al", 0.0126, 0.2961, 0.6441], ["N", 0.8229, 0.0171, 0.6029], ["Al", 0.7415, 0.2736, 0.7466], ["N", 0.5988, 0.9459, 0.6848], ["Al", 0.4876, 0.2646, 0.6293], ["N", 0.9124, 0.2762, 0.7541], ["Al", 0.5658, 0.9767, 0.9474], ["N", 0.0838, 0.2483, 0.8844], ["Al", 0.8678, 0.6151, 0.5834], ["Al", 0.9554, 0.4286, 0.7695], ["Al", 0.5685, 0.7613, 0.7027], ["Al", 0.0452, 0.8016, 0.798], ["Al", 0.2097, 0.6072, 0.7626], ["Al", 0.7354, 0.4428, 0.6158], ["Al", 0.0686, 0.0596, 0.7895], ["Al", 0.9732, 0.6017, 0.4861], ["N", 0.7175, 0.7247, 0.8011], ["N", 0.1753, 0.4277, 0.9426], ["N", 0.1739, 0.2457, 0.7281], ["N", 0.1441, 0.225, 0.4817], ["N", 0.2366, 0.2966, 0.8213], ["N", 0.3377, 0.5214, 0.7776], ["Al", 0.0439, 0.0176, 0.9477], ["N", 0.4046, 0.4064, 0.4638], ["Al", 0.5179, 0.983, 0.8174], ["Al", 0.4116, 0.9033, 0.7582], ["N", 0.8023, 0.8098, 0.4687], ["Al", 0.6909, 0.7428, 0.9249], ["Al", 0.193, 0.0433, 0.7237], ["N", 0.9342, 0.9179, 0.9739], ["Al", 0.3112, 0.326, 0.5692], ["Al", 0.1055, 0.3587, 0.8432], ["N", 0.9537, 0.1155, 0.8257], ["N", 0.0703, 0.7374, 0.4688], ["N", 0.3553, 0.6419, 0.504], ["Al", 0.8631, 0.0676, 0.6547], ["Al", 0.7456, 0.7108, 0.5054], ["N", 0.1348, 0.9859, 0.5941], ["N", 0.4542, 0.8537, 0.9585], ["N", 0.9631, 0.3759, 0.8232], ["N", 0.1948, 0.4899, 0.8562], ["Al", 0.6018, 0.7577, 0.8378], ["Al", 0.2563, 0.1418, 0.5133], ["Al", 0.8841, 0.3786, 0.4909], ["Al", 0.1649, 0.674, 0.5986], ["N", 0.4542, 0.7589, 0.6633], ["N", 0.6514, 0.1496, 0.7339], ["N", 0.41, 0.2632, 0.7554], ["N", 0.395, 0.971, 0.6205], ["N", 0.6345, 0.0471, 0.453], ["Al", 0.8869, 0.2469, 0.8051], ["Al", 0.2393, 0.2142, 0.8688], ["N", 0.7248, 0.1608, 0.6548], ["Al", 0.7283, 0.4503, 0.8962], ["Al", 0.6662, 0.2, 0.8402], ["N", 0.7191, 0.2872, 0.8018], ["Al", 0.897, 0.4788, 0.8565], ["Al", 0.0894, 0.9568, 0.6464], ["Al", 0.7812, 0.8696, 0.611], ["Al", 0.9636, 0.6224, 0.9256], ["N", 0.7228, 0.378, 0.7085], ["Al", 0.0786, 0.4947, 0.5585], ["Al", 0.4688, 0.6271, 0.7755], ["N", 0.2486, 0.5951, 0.637], ["Al", 0.6745, 0.9977, 0.8833], ["N", 0.1788, 0.7038, 0.8074], ["Al", 0.3649, 0.9456, 0.5001], ["N", 0.578, 0.7057, 0.8892], ["N", 0.397, 0.5605, 0.9083], ["Al", 0.4293, 0.0718, 0.5781], ["N", 0.193, 0.0675, 0.6639], ["Al", 0.2732, 0.9432, 0.8981], ["Al", 0.9852, 0.7528, 0.5526], ["Al", 0.9698, 0.7716, 0.6486], ["N", 0.4762, 0.6128, 0.5884], ["N", 0.3943, 0.1656, 0.4862], ["Al", 0.5993, 0.1176, 0.6836], ["N", 0.2937, 0.0647, 0.8671], ["N", 0.6105, 0.2333, 0.5099], ["N", 0.5527, 0.1602, 0.5922], ["N", 0.4445, 0.1735, 0.6726], ["N", 0.0667, 0.1701, 0.9644], ["Al", 0.2663, 0.4448, 0.6511], ["N", 0.3648, 0.2732, 0.8944], ["N", 0.6942, 0.6758, 0.7118], ["N", 0.7245, 0.577, 0.592], ["N", 0.7347, 0.4946, 0.844], ["N", 0.2231, 0.9885, 0.5114], ["Al", 0.1617, 0.4011, 0.715], ["Al", 0.7721, 0.8742, 0.8069], ["Al", 0.3529, 0.4785, 0.5098], ["N", 0.7567, 0.1461, 0.8816], ["Al", 0.4236, 0.4258, 0.7458], ["N", 0.0119, 0.5612, 0.6002], ["N", 0.5428, 0.0697, 0.9051], ["Al", 0.4877, 0.5851, 0.8645], ["Al", 0.5398, 0.0957, 0.4961], ["Al", 0.3497, 0.0348, 0.668], ["N", 0.3024, 0.791, 0.8895], ["N", 0.2223, 0.426, 0.5393], ["N", 0.7395, 0.0054, 0.5245], ["Al", 0.2574, 0.9957, 0.819], ["N", 0.593, 0.6264, 0.4543], ["N", 0.4844, 0.4379, 0.8434], ["N", 0.3214, 0.9426, 0.7141], ["N", 0.1313, 0.7982, 0.6391], ["Al", 0.6131, 0.9049, 0.5462], ["N", 0.1175, 0.6576, 0.5462], ["Al", 0.9861, 0.9689, 0.8498], ["Al", 0.6093, 0.285, 0.5626], ["N", 0.1112, 0.9351, 0.821], ["N", 0.9391, 0.194, 0.6759], ["Al", 0.3478, 0.2587, 0.7054], ["Al", 0.9551, 0.2497, 0.5629], ["Al", 0.2589, 0.8926, 0.6062], ["Al", 0.1241, 0.3728, 0.5006], ["N", 0.0648, 0.2438, 0.5998], ["N", 0.3248, 0.4138, 0.7007], ["N", 0.6464, 0.9155, 0.8391], ["N", 0.9061, 0.8507, 0.8325], ["Al", 0.9358, 0.1531, 0.8787], ["N", 0.9866, 0.3821, 0.5308], ["N", 0.7793, 0.2406, 0.5666], ["Al", 0.648, 0.1904, 0.9224], ["Al", 0.3217, 0.7633, 0.832], ["N", 0.6304, 0.8418, 0.5988]]}, "definitions": "The barrier for holes is the channel's valence edge less the insulator's, and that for electrons is the insulator's conduction edge less the channel's. By our own rule, the glass's valence edge passes over one filled level for every 20 anions, which in oxides usually puts it 0.2 to 0.7 eV under the highest, and with nitrogen can put it further. Its conduction edge passes over up to as many empty levels that are spread over fewer than ten atoms.", "run_times": ["r²SCAN and HSE06 on the channel's crystal in our DFT code (8 atoms): 279 s on 16 vCPUs (AMD EPYC).", "melt, quench and vibrations of the glass with PET-MAD, 6 runs (142 atoms): 3,089 to 3,964 s each on 4 vCPUs (AMD EPYC).", "r²SCAN relaxation of the glass in our DFT code, 6 runs (142 atoms): 77 to 174 s each on 16 vCPUs (AMD EPYC, Intel Xeon).", "levels of the glass in our DFT code, once with HSE06 and twice with dielectric-dependent PBE0, 6 runs (142 atoms): 147 to 551 s each on 16 vCPUs (AMD EPYC, Intel Xeon).", "melt and quench of the insulator on the channel with PET-MAD, 10 runs (298 atoms): 671 to 1,492 s each on 16 vCPUs (AMD EPYC, Intel Xeon).", "r²SCAN relaxation of the stack in our DFT code, 10 runs (298 atoms): 387 to 1,276 s each on 16 vCPUs (Intel Xeon)."]}